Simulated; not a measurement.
{"formula": "LiMg4V3O12", "space_group": "I-42d", "property": "relaxed structure and formation energy", "method": {"name": "r²SCAN", "program": "dft", "known_error": "On oxides and halides in our tests, it missed measured formation enthalpies by 0.07 eV per atom and volumes by 1% on average. Its competing phases and elements may have used any of our builds. Put on one zero, their energies agreed within 0.13 meV per atom in nine of ten, but about one magnetic run in fifty ended in another state."}, "notes": ["A learned potential took the relaxation's first steps, and DFT finished it. No distortion of lower symmetry was looked for, except any that an order of spins or orbitals brings, so the crystal may be unstable against one.", "The hull is built from a list of measured and predicted phases of these elements, in the same method. Most of those were relaxed by a learned potential and then loosely by DFT, which in a few left the potential's cell as it was.", "In our tests the cohesive energies of 22 transition metals missed by 0.4 eV per atom on average, and a compound carries its elements' errors in proportion.", "A label such as Mg1 counts that element's sites, in the structure's order.", "The formation energy is relative to bcc Li, hcp Mg, bcc V and O₂ molecules.", "Our list of phases has no other structure of this formula, so none was compared.", "In a chromate or an alkali metal's vanadate, the gap in r²SCAN can be too wide, as four were by 15 to 23% in our tests."], "structure": {"cell": {"a": 6.856, "c": 18.85}, "sites": [["Li", "4a", 0, 0, 0], ["Mg", "8c", 0, 0, 0.275], ["Mg", "8d", 0.2572, 0.25, 0.125], ["V", "4b", 0, 0, 0.5], ["V", "8d", 0.851, 0.25, 0.125], ["O", "16e", 0.0103, 0.2117, 0.1942], ["O", "16e", 0.042, 0.2284, 0.3517], ["O", "16e", 0.0524, 0.2093, 0.5455]], "relaxed_in": "r²SCAN", "before_relaxation": {"source": "a measured one from the Crystallography Open Database", "space_group": "I-42d", "cell": {"a": 6.867, "c": 18.954}, "sites": [["Li", "4a", 0, 0, 0], ["Mg", "8c", 0, 0, 0.2753], ["Mg", "8d", 0.2579, 0.25, 0.125], ["V", "4b", 0, 0, 0.5], ["V", "8d", 0.8503, 0.25, 0.125], ["O", "16e", 0.0108, 0.2093, 0.1935], ["O", "16e", 0.0429, 0.2277, 0.3526], ["O", "16e", 0.0529, 0.2089, 0.5457]]}}, "values": {"formation_energy_eV_per_atom": -2.798, "energy_above_hull_meV_per_atom": 5, "cohesive_energy_eV_per_atom": 5.62, "band_gap_eV": 3.66, "gap_is_direct": false, "least_direct_gap_eV": 3.7, "density_g_per_cm3": 3.37, "volume_Å3_per_atom": 11.08, "magnetic_order": "none", "dimensions_of_bonding": 3, "is_polar": false, "nearest_neighbours_Å": {"V–O": 1.71, "Mg–O": 2.01, "Li–O": 2.24}, "neighbours": {"Li": "8 O (4 at 2.24 and 4 at 2.69 Å)", "Mg1": "6 O (2 at 2.06, 2 at 2.11 and 2 at 2.15 Å) [MgO₆ octahedron, angles 83 to 103°]", "Mg2": "6 O (2 at 2.01, 2 at 2.05 and 2 at 2.15 Å) [MgO₆ octahedron, angles 76 to 99°]", "V1 and V2": "4 O at 1.71 to 1.72 Å [VO₄ tetrahedron, angles 101 to 121°]", "O1": "1 V at 1.72 Å, 2 Mg at 2.11 and 2.15 Å and 1 Li at 2.24 Å", "O2": "1 V at 1.71 Å, 2 Mg at 2.05 and 2.15 Å and 1 Li at 2.69 Å", "O3": "1 V at 1.71 Å and 2 Mg at 2.01 and 2.06 Å"}, "shortest_distances_of_other_pairs_Å": {"Mg–V": 2.79, "Mg–Mg": 3.04, "Li–V": 3.09, "Li–Mg": 3.41, "V–V": 3.78}, "lowest_mixture_of_other_formulas": [{"formula": "Mg3V2O8", "space_group": "Cmce", "share_of_atoms": 0.65, "formation_energy_eV_per_atom": -2.839, "structure_is_from": "the Materials Project"}, {"formula": "LiMgVO4", "space_group": "Cmcm", "share_of_atoms": 0.35, "formation_energy_eV_per_atom": -2.735, "structure_is_from": "the Materials Project"}], "energy_above_that_mixture_meV_per_atom": 5}, "measured": ["Measured at an unlisted temperature: a = 6.867 Å and c = 18.954 Å (Zhurnal Neorganicheskoi Khimii 49, 610, 2004; COD 1539402). The relaxed volume is 0.9% smaller. In the measured cell, the relaxed fractional coordinates put every atom within 0.03 Å of its measured place.", "Measured: volume 11.17 Å³/atom (diffraction)."], "notes_on_the_results": {"notes": ["Through its 8 O, Li shares edges with 8 Mg and 4 V. Through its 6 O, Mg1 shares edges with 2 Li and 2 Mg, and corners with 2 Mg (Mg–O–Mg 123°) and 6 V. Through its 6 O, Mg2 shares edges with 2 Li, 2 Mg and 1 V, and corners with 2 Mg (Mg–O–Mg 123°) and 4 V. Through its 4 O, V1 shares corners with 8 Mg. Through its 4 O, V2 shares edges with 2 Li and 1 Mg, and corners with 6 Mg.", "The relaxed crystal is itself among the listed phases, one from the Materials Project, and the Materials Project or the COD lists a sample in its space group.", "No moments survive from a start with parallel spins.", "The band gap is indirect, from the zone-boundary point k = (0.5, 0.5, 0) to the zone-boundary point k = (0.5, 0, 0.5). The least direct gap lies at a point near k = (0.43, 0, 0.11). Here k is in the reciprocal axes of the conventional cell."]}, "run_times": {"relaxation_and_ground_state": ["The learned potential PET-OMat, first guess at the structure, which DFT may not use (40 atoms): 15 s on 4 vCPUs (AMD EPYC).", "r²SCAN single point, 2 runs (40 atoms): 14 s (100 k-points) and 15 s (32 k-points, spin-polarised) on 16 vCPUs (AMD EPYC).", "r²SCAN relaxation (40 atoms, 32 k-points, 6 steps): 18 s on 16 vCPUs (AMD EPYC).", "r²SCAN single point with band energies, 2 runs (40 atoms, 32 k-points): 23 s (bands at 33 k-points) and 24 s (bands at 40 k-points) on 16 vCPUs (AMD EPYC).", "Together these used 26 vCPU-minutes."]}}